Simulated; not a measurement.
{"formula": "MoGe2", "space_group": "Pnma", "property": "phonon spectrum", "method": {"name": "harmonic phonons by finite displacements in r²SCAN", "program": "The DFT code for the forces and phonopy 4.13 for the interpolation, with our own scripts for the force constants and sums", "known_error": "In our tests on crystals that r²SCAN makes metals without moments, the entropy at 298 K was typically 2% from the measured one and at worst 13% too low (13 crystals), the highest optical frequency at Γ, without any longitudinal shift, typically 4% and at worst 14% (14), and the zone's boundary wasn't tested."}, "notes": ["The force constants are from frozen waves at 9 distinct wavevectors, on a superlattice that is at least 13 Å across.", "The electrons are smeared by 0.15 eV, which weakens any anomaly that comes from the Fermi surface.", "The sums over the modes are given whether or not the crystal survives to each temperature, and leave out anharmonicity, thermal expansion and the electrons' part.", "The k-points can move a metal's low modes far: in our tests a denser mesh raised one by half in one metal, and made a large imaginary one real in another.", "An instability that the Fermi surface causes between the calculated wavevectors could be missed, as could a weak one to a uniform strain.", "The Debye temperature is that of a Debye spectrum with the same mean frequency, and can lie far from the usual one, which rests on the sound waves.", "The dispersion's lines are in the reciprocal axes of the conventional cell, and run from Γ up to the wave that doubles the primitive cell. A point with * is interpolated, which is least sure for the lowest branches, and can make a real mode imaginary.", "Wavevectors q are in the reciprocal axes of the conventional cell."], "caution": "Some of these results are doubtful; see the notes after them.", "values": {"has_imaginary_modes": false, "highest_frequency_cm-1": 316, "optical_frequencies_at_gamma_cm-1": [115, 117, 138, 141, 143, 150, 161, 161, 167, 169, 175, 182, 189, 190, 193, 200, 216, 219, 223, 226, 230, 235, 238, 243, 248, 252, 252, 255, 263, 278, 281, 289, 299], "frequencies_at_zone_boundary_cm-1": {"q = (0, 0, 1/2)": [72, 72, 73, 73, 116, 116, 144, 144, 165, 165, 172, 172, 174, 174, 177, 177, 187, 187, 195, 195, 226, 226, 226, 226, 236, 236, 244, 244, 252, 252, 253, 253, 282, 282, 316, 316], "q = (1/2, 0, 0)": [92, 92, 100, 100, 130, 130, 139, 139, 144, 144, 148, 148, 158, 158, 174, 174, 201, 201, 212, 212, 230, 230, 235, 235, 235, 235, 247, 247, 260, 260, 268, 268, 281, 281, 295, 295], "q = (1/2, 0, 1/2)": [110, 110, 111, 111, 113, 113, 123, 123, 149, 149, 168, 168, 169, 169, 183, 183, 185, 185, 211, 211, 211, 211, 233, 233, 234, 234, 247, 247, 254, 254, 256, 256, 298, 298, 302, 302], "q = (1/2, 1/2, 1/2)": [131, 131, 131, 131, 150, 150, 150, 150, 166, 166, 166, 166, 189, 189, 189, 189, 213, 213, 213, 213, 223, 223, 223, 223, 251, 251, 251, 251, 262, 262, 262, 262, 287, 287, 287, 287], "q = (1/2, 1/2, 0)": [133, 133, 133, 133, 152, 152, 152, 152, 166, 166, 166, 166, 188, 188, 188, 188, 211, 211, 211, 211, 222, 222, 222, 222, 243, 243, 243, 243, 270, 270, 270, 270, 287, 287, 287, 287], "q = (0, 1/2, 0)": [136, 136, 142, 142, 148, 148, 157, 157, 158, 158, 166, 166, 182, 182, 189, 189, 197, 197, 203, 203, 218, 218, 229, 229, 242, 242, 252, 252, 276, 276, 277, 277, 278, 278, 290, 290], "q = (0, 1/2, 1/2)": [138, 138, 140, 140, 143, 143, 152, 152, 159, 159, 172, 172, 176, 176, 182, 182, 202, 202, 212, 212, 225, 225, 236, 236, 239, 239, 254, 254, 268, 268, 274, 274, 278, 278, 291, 291]}, "dispersion_cm-1": {"(ζ, 0, 0)": {"ζ = 0": [0, 0, 0, 115, 117, 138, 141, 143, 150, 161, 161, 167, 169, 175, 183, 189, 190, 193, 200, 216, 219, 223, 226, 230, 235, 238, 243, 248, 252, 252, 255, 263, 278, 281, 289, 299], "ζ = 1/4*": [50, 52, 78, 119, 122, 123, 138, 144, 146, 147, 151, 166, 166, 171, 181, 182, 200, 200, 204, 212, 225, 227, 230, 231, 232, 239, 242, 250, 252, 259, 262, 272, 275, 280, 292, 298], "ζ = 1/2": [92, 92, 100, 100, 130, 130, 139, 139, 144, 144, 148, 148, 158, 158, 174, 174, 201, 201, 212, 212, 230, 230, 235, 235, 235, 235, 247, 247, 260, 260, 268, 268, 281, 281, 295, 295]}, "(0, ζ, 0)": {"ζ = 0": [0, 0, 0, 115, 117, 138, 141, 143, 150, 161, 161, 167, 169, 175, 183, 189, 190, 193, 200, 216, 219, 223, 226, 230, 235, 238, 243, 248, 252, 252, 255, 263, 278, 281, 289, 299], "ζ = 1/4*": [88, 91, 125, 131, 134, 135, 140, 151, 159, 162, 166, 167, 172, 178, 180, 186, 195, 195, 209, 221, 221, 232, 234, 236, 239, 240, 242, 245, 255, 263, 271, 274, 277, 282, 291, 291], "ζ = 1/2": [136, 136, 142, 142, 148, 148, 157, 157, 158, 158, 166, 166, 182, 182, 189, 189, 197, 197, 203, 203, 218, 218, 229, 229, 242, 242, 252, 252, 276, 276, 277, 277, 278, 278, 290, 290]}, "(0, 0, ζ)": {"ζ = 0": [0, 0, 0, 115, 117, 138, 141, 143, 150, 161, 161, 167, 169, 175, 183, 189, 190, 193, 200, 216, 219, 223, 226, 230, 235, 238, 243, 248, 252, 252, 255, 263, 278, 281, 289, 299], "ζ = 1/4*": [37, 38, 63, 101, 101, 138, 141, 152, 154, 161, 166, 167, 174, 175, 178, 186, 188, 192, 198, 201, 220, 221, 229, 232, 234, 235, 244, 247, 251, 252, 254, 259, 272, 287, 306, 307], "ζ = 1/2": [72, 72, 73, 73, 116, 116, 144, 144, 165, 165, 172, 172, 174, 174, 177, 177, 187, 187, 195, 195, 226, 226, 226, 226, 236, 236, 244, 244, 252, 252, 253, 253, 282, 282, 316, 316]}}, "density_of_states": {"bin_width_cm-1": 20, "percent_of_modes": [0, 0, 0, 1, 2, 4, 8, 12, 11, 11, 10, 14, 10, 8, 9, 1]}, "mean_frequency_cm-1": 202, "mean_frequency_by_element_cm-1": {"Mo": 219, "Ge": 194}, "debye_temperature_of_the_mean_frequency_K": 388, "widest_gap_cm-1": 0, "zero_point_energy_meV_per_atom": 37.6, "vibrational_free_energy_meV_per_atom": {"50 K": 37, "100 K": 36, "200 K": 22, "298 K": -2, "600 K": -118, "1000 K": -330}, "vibrational_entropy_J_per_K_mol_atoms": {"50 K": 1.2, "100 K": 6.9, "200 K": 18.9, "298 K": 27.7, "600 K": 44.4, "1000 K": 57.0}, "isochoric_heat_capacity_J_per_K_mol_atoms": {"50 K": 3.8, "100 K": 13.1, "200 K": 20.8, "298 K": 22.9, "600 K": 24.4, "1000 K": 24.8}, "isochoric_specific_heat_at_298_K_J_per_g_K": 0.285, "mean_on_site_force_constant_N_per_m": {"Mo": 287, "Ge": 175}, "rms_displacement_along_one_axis_at_298_K_Å": {"Mo": 0.05, "Ge": 0.062}, "rms_displacement_along_one_axis_at_0_K_Å": {"Mo": 0.03, "Ge": 0.036}, "rms_displacement_by_axis_at_298_K_Å": {"Mo": {"a": 0.051, "b": 0.051, "c": 0.048}, "Ge": {"a": 0.062, "b": 0.062, "c": 0.064}}}, "structure": {"cell": {"a": 6.349, "b": 3.462, "c": 8.575}, "sites": [["Mo", "4c", 0.2498, 0.25, 0.1711], ["Ge", "4c", 0.0632, 0.25, 0.8685], ["Ge", "4c", 0.1352, 0.25, 0.4597]], "relaxed_in": "r²SCAN", "starting_structure": "a measured one from the Crystallography Open Database"}, "ground_state": {"method": "r²SCAN", "program": "dft", "energy_above_hull_meV_per_atom": 0, "magnetic_order": "none"}, "notes_on_the_results": {"notes": ["The zone's boundary is listed only where a wave doubles the cell. The softest mode there has 66% of its kinetic energy on Ge and 34% on Mo, and moves the atoms mostly along b. Ge moves furthest.", "The spectrum has no gap wider than 6 cm⁻¹.", "It's calculated as a metal, without LO–TO splitting, so if the real crystal has a gap, the top of each band of modes may be too low."]}, "run_times": {"this_property": ["r²SCAN single point, 69 runs: from 21 s (12 atoms, 512 k-points) to 4.4 min (48 atoms, 128 k-points) on 16 vCPUs (AMD EPYC), summing to 2.3 h.", "phonopy, phonon spectrum and thermal properties from given force constants (12 atoms): 2 s on 4 vCPUs (AMD EPYC).", "phonopy, phonon density of states from given force constants (12 atoms): 2 s on 4 vCPUs (AMD EPYC).", "phonopy, phonon dispersion from given force constants (12 atoms): 2 s on 4 vCPUs (AMD EPYC).", "Together these used 36 vCPU-hours."]}}